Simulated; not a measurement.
{"formula": "LaYInAl", "space_group": "F-43m", "property": "relaxed structure and formation energy", "method": {"name": "r²SCAN", "program": "dft", "known_error": "On alloys and other crystals with few anions or none in our tests, it missed measured formation enthalpies by 0.05 eV per atom and volumes by 1.5% on average. Its competing phases and elements may have used any of our builds. Put on one zero, their energies agreed within 0.13 meV per atom in nine of ten, but about one magnetic run in fifty ended in another state."}, "notes": ["A learned potential took the relaxation's first steps, and DFT finished it. No distortion of lower symmetry was looked for, except any that an order of spins or orbitals brings, so the crystal may be unstable against one.", "The hull is built from a list of measured and predicted phases of these elements, in the same method. Most of those were relaxed by a learned potential and then loosely by DFT, which in a few left the potential's cell as it was.", "In our tests the cohesive energies of 22 transition metals missed by 0.4 eV per atom on average, and a compound carries its elements' errors in proportion.", "The states at the Fermi level are averaged over about 0.1 eV.", "Our list of phases has no other structure of this formula, so none was compared."], "values": {"formation_energy_eV_per_atom": -0.496, "energy_above_hull_meV_per_atom": 86, "cohesive_energy_eV_per_atom": 4.01, "band_gap_eV": 0.0, "states_at_fermi_level_per_eV_per_atom": 0.4, "unenhanced_sommerfeld_coefficient_mJ_per_K2_per_mol_of_atoms": 0.95, "density_g_per_cm3": 5.64, "volume_Å3_per_atom": 27.22, "magnetic_order": "none", "dimensions_of_bonding": 3, "is_polar": false, "nearest_neighbours_Å": {"La–Al": 3.28, "La–In": 3.28, "Y–In": 3.28}, "neighbours": {"La": "4 In at 3.28 Å, 4 Al at 3.28 Å and 6 Y at 3.79 Å", "Y": "4 In at 3.28 Å, 4 Al at 3.28 Å and 6 La at 3.79 Å", "In": "4 La at 3.28 Å and 4 Y at 3.28 Å", "Al": "4 La at 3.28 Å and 4 Y at 3.28 Å"}, "shortest_distances_of_other_pairs_Å": {"In–Al": 3.79}, "lowest_mixture_of_other_formulas": [{"formula": "La2Y3In4", "space_group": "P2_1/c", "share_of_atoms": 0.562, "formation_energy_eV_per_atom": -0.635, "structure_is_by_analogy": true}, {"formula": "LaAl", "space_group": "Cmcm", "share_of_atoms": 0.25, "formation_energy_eV_per_atom": -0.466, "structure_is_from": "the Materials Project"}, {"formula": "YAl2", "space_group": "Fd-3m", "share_of_atoms": 0.188, "formation_energy_eV_per_atom": -0.581, "structure_is_from": "the Materials Project"}], "energy_above_that_mixture_meV_per_atom": 86}, "structure": {"cell": {"a": 7.58}, "sites": [["La", "4a", 0, 0, 0], ["Y", "4b", 0.5, 0.5, 0.5], ["In", "4c", 0.25, 0.25, 0.25], ["Al", "4d", 0.75, 0.75, 0.75]], "relaxed_in": "r²SCAN", "before_relaxation": {"source": "a calculated one from the Alexandria database", "space_group": "F-43m", "cell": {"a": 7.578}, "sites": [["La", "4a", 0, 0, 0], ["Y", "4b", 0.5, 0.5, 0.5], ["In", "4c", 0.25, 0.25, 0.25], ["Al", "4d", 0.75, 0.75, 0.75]]}}, "notes_on_the_results": {"notes": ["The formation energy is relative to double hcp La, hcp Y (ferromagnetic in r²SCAN, unlike the real metal; the moments lower that metal by about 40 meV per Y atom), tetragonal In and fcc Al.", "No lower state came from starting with parallel or opposed spins."]}, "run_times": {"relaxation_and_ground_state": ["The learned potential PET-MAD, first guess at the structure, which DFT may not use (4 atoms): 19 s on 4 vCPUs (AMD EPYC).", "r²SCAN single point, 9 runs: from 5 s (4 atoms, 432 k-points, light settings) to 20 s (8 atoms, 256 k-points, spin-polarised, light settings) on 4 vCPUs (Intel Xeon), summing to 83 s.", "r²SCAN relaxation, 2 runs (4 atoms): 12 s (7×7×7 k-mesh, 4 steps) and 19 s (2,000 k-points, 3 steps) on 4 vCPUs (Intel Xeon).", "r²SCAN single point with band energies (4 atoms, 432 k-points, bands at 72 k-points): 10 s on 4 vCPUs (Intel Xeon).", "Together these used 9.5 vCPU-minutes."]}}